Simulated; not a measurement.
{"formula": "Sc3Rh4Zn", "space_group": "R-3m", "property": "surface energy and work function", "of": {"face": "(1 0 -1 1)", "terminations": ["Zn, with Rh at 0.47 Å beneath it as cut", "Rh, with Sc at 0.50 Å, Rh at 0.96 Å, Sc at 1.43 Å, Rh at 1.90 Å and Sc at 2.36 Å beneath it as cut"]}, "method": {"name": "r²SCAN on a slab", "program": "dft", "known_error": "In our r²SCAN tests, work functions were 0.2 eV too low on average and up to 0.7 (37 faces of 16 crystals), and five elements' mean surface energies within 21% of measurement; compounds' are untested."}, "notes": ["The surface stress is rough: in our test on one face of a metal, it went from 0.8 to 1.9 N/m with the mesh and the thickness.", "The cut breaks 24.3 Sc–Rh (2.69 to 2.77 Å), 12.2 Rh–Rh (3.13 to 3.17 Å), 12.2 Rh–Zn (2.71 to 2.74 Å), 9.1 Sc–Zn (3.08 Å) and 6.1 Sc–Sc (3.22 Å) bonds per nm², for the two new faces together.", "The slab's two sides differ, so its energy and stress are their means, and any pair of numbers is in the order of the terminations.", "The slab is bare and stoichiometric. A learned potential (PET-OMat) chose its cut and starting positions, from which r²SCAN relaxed it, with its middle held. A reconstruction may have been missed, and no other thickness was tried."], "structure": {"cell": {"a": 4.459, "c": 21.781}, "sites": [["Sc", "3a", 0, 0, 0], ["Sc", "6c", 0, 0, 0.2443], ["Rh", "6c", 0, 0, 0.1241], ["Rh", "6c", 0, 0, 0.3758], ["Zn", "3b", 0, 0, 0.5]], "relaxed_in": "r²SCAN", "starting_structure": "a calculated one from the Alexandria database", "slab": {"atoms": 24, "thickness_A": 11.4, "surface_cell": {"a": 4.46, "b": 7.7, "gamma": 106.8}}}, "values": {"mean_surface_energy_J_per_m2": 2.02, "work_function_eV": [3.98, 3.66], "mean_tensile_surface_stress_averaged_over_directions_N_per_m": 1.3, "outer_atoms_move_out_from_slab_middle_A": [{"Zn": -0.22}, {"Rh": -0.27}]}, "ground_state": {"method": "r²SCAN", "program": "dft", "energy_above_hull_meV_per_atom": 5, "magnetic_order": "none"}, "notes_on_the_results": {"notes": ["Another cut of this face gives 2.01 J/m²."]}, "run_times": {"this_property": ["The learned potential PET-OMat, first guess at the structure, which DFT may not use (8 atoms): 7 s on 4 vCPUs (AMD EPYC).", "The learned potential PET-OMat, screening and relaxations of candidate slabs, 3 runs (at most 112 atoms): from 38 s (1 face) to 1.9 min (15 faces) on 16 vCPUs, summing to 3.3 min.", "r²SCAN relaxation in a fixed cell, 5 runs (cell with vacuum): from 15 s (16 atoms, 81 k-points, 5 steps) to 89 s (24 atoms, 45 k-points, 4 steps) on 16 vCPUs, summing to 3.8 min.", "r²SCAN single point, 9 runs: from 10 s (16 atoms, 169 k-points, cell with vacuum) to 2.4 min (24 atoms, 104 k-points, cell with vacuum) on 16 vCPUs, summing to 7.7 min.", "r²SCAN single point (8 atoms, 1,521 k-points): 1.8 min on 4 vCPUs (Intel Xeon).", "Together these used 4.1 vCPU-hours.", "These runs were for 5 cuts of its faces together."]}}